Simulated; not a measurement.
{"formula": "Na6CdCl8", "space_group": "Fm-3m", "property": "point defect", "of": {"defect": "Li on Cd's site"}, "method": {"name": "r²SCAN supercell at one k-point, searched from several starting structures in PBEsol, corrected for its size, and set against HSE06's band edges", "program": "VASP 6.6.1, with our DFT code for the band edges and the permittivity, and pydefect 0.10.1 for the correction", "known_error": "Twenty-four acceptors' levels were 0.26 eV from measured ones on average, and mostly too deep; formation energies were 0.5 eV off for Schottky and Frenkel pairs, nearly all in halides, and a like calculation of neutral oxygen vacancies was 0.8 eV off."}, "notes": ["Charges from +1 to −1 were calculated, in a supercell of 60 atoms whose images lie 11.2 Å apart. There, at one mean-value k-point, away from Γ, VASP relaxed eleven defect structures with PBEsol, and then, with r²SCAN, the best at each charge that the defect held. A relaxation stops, often at its first step in the second functional, once it is predicted to gain under 4 meV more in the first or 8 meV in the second, and that gain is counted. One that runs out of steps may have up to 50 meV left. The size correction (after Kumagai and Oba) uses a static permittivity of 5.4.", "The remaining notes are on the crystal's structure and ground state.", "The gap of a halide in r²SCAN is typically 25 to 35% too narrow, by our tests."], "caution": "Some of these results are doubtful; see the notes after them.", "structure": {"cell": {"a": 11.217}, "sites": [["Na", "24d", 0, 0.25, 0.25], ["Cd", "4a", 0, 0, 0], ["Cl", "8c", 0.25, 0.25, 0.25], ["Cl", "24e", 0.2361, 0, 0]], "relaxed_in": "r²SCAN", "starting_structure": "a calculated one from the Materials Project"}, "values": {"host_band_gap_eV": 5.6, "stable_charges": [1, 0, -1], "transition_levels": [{"charges": "+1/0", "above_valence_band_eV": 0.24, "below_conduction_band_eV": 5.35}, {"charges": "0/-1", "above_valence_band_eV": 0.9, "below_conduction_band_eV": 4.7}], "formation_energy_with_fermi_level_at_valence_band_top_eV": {"+1": 2.22, "0": 2.46, "-1": 3.36}, "formation_energy_with_fermi_level_in_mid_gap_eV": 0.56, "growth_for_these_energies": {"favours_the_defect": "most", "chemical_potentials_from_elements_at_0_K_eV": {"Li": -2.94, "Cd": -1.83}, "in_equilibrium_with": ["Cl₂ gas at 1000 K and 1 bar", "solid NaCl from the Materials Project", "solid LiCl from the Materials Project"]}, "unpaired_electrons": {"+1": 0, "0": 1, "-1": 0}, "capture_of_a_carrier": {"charge_before": 0, "captures": "electron", "zero_phonon_line_eV": 4.7, "relaxation_energy_eV": 1.72, "mean_phonon_energy_meV": 28, "huang_rhys_factor": 61.4, "classical_barrier_to_nonradiative_capture_eV": 1.29, "emission_peak_if_radiative_eV": 2.98, "emission_width_at_300_K_eV": 0.73}}, "ground_state": {"method": "r²SCAN", "program": "our DFT code", "energy_above_hull_meV_per_atom": 0, "magnetic_order": "none"}, "notes_on_the_results": {"notes": ["Aligned by the mean electrostatic potential, HSE06's valence-band top lies 0.55 eV below r²SCAN's, and its conduction-band bottom 0.19 eV above r²SCAN's, whose gap is 4.86 eV with the supercell's settings. Unless it is said below, a deep level stays put while those edges move, so its depth changes by that edge's shift.", "At a charge of −1, it has 6 Cl at 2.63 to 2.67 Å, where Cd had 6 Cl at 2.65 Å. At a charge of 0, with one unpaired electron and 96% of the atoms' spin on two Cl, it has 6 Cl at 2.42 to 2.74 Å, where Cd had 6 Cl at 2.65 Å, and lies 0.5 Å off the site. At a charge of +1, it has 4 Cl at 2.30 to 2.63 Å, where Cd had 6 Cl at 2.65 Å (of which 2 Cl are now 2.91 to 2.97 Å away), and lies 0.8 Å off the site, and 2 Cl atoms have moved 0.8 to 0.9 Å off their sites, and two Cl have formed a bond of 2.00 Å.", "At a charge of 0 the defect can capture an electron from the conduction-band bottom, which frees 4.70 eV. The atoms then move, by 5.3 amu^½ Å in mass-weighted distance, and give 1.72 eV to phonons, so the emission peaks at 2.98 eV. Of that relaxation, 0.36 eV is the correction for the cell's size, mostly for the ions' polarisation beyond it. The motion and its forces are only those within the cell. By the forces that set off that motion, the phonons' mean energy is 28 meV, and so the Huang–Rhys factor is 61. That makes the band 0.52 eV wide at half its height in the cold, and 0.73 eV at 300 K. The two states' parabolas cross 1.3 eV up, which is the classical barrier to capture without light. Any error in HSE06's gap passes into these energies. Stiff modes rule the phonons' mean energy, so the Huang–Rhys factor is a lower bound. The electron is taken from its band's edge, though by this method it first traps itself in this crystal, by 0.87 eV, which would lower the zero-phonon line by as much. In our tests in GaN, this method's emission peaks were 0.15 to 0.9 eV too low.", "Cl₂ is taken as no richer than at 1000 K and 1 bar, and all else is at 0 K. With the Fermi level less than 2.24 eV below the conduction-band bottom its energy is below zero, so it would form until it had pushed the Fermi level back.", "The level (+1/0) lies inside r²SCAN's own valence band, and would leave the gap if it moved with that edge to HSE06's. By this method, the last hole at a charge of +1 is bound hardly more deeply, if at all, than one that traps itself in the perfect crystal, which gains 0.76 eV with its self-interaction avoided. So it may belong or pass to the host, and that charge may not be stable. This Li has no valence electron left to give once the defect's charge is −1, so at +1 the further holes are on the host's atoms. Only the nearest neighbours are listed, so longer bonds may be left out. HSE06 often makes so wide a gap too narrow, by a few tenths of an eV or, in the widest, by over 2 eV, so levels may lie further from one edge or both than is given, and one just inside the true gap may be missed. The edges' error also passes into the formation energies of charged states, and of those with a shallow or localised carrier."]}, "run_times": {"this_property": ["Our DFT code, r²SCAN single point (15 atoms, 3×3×3 k-mesh): 8 s on 4 vCPUs (AMD EPYC).", "Our DFT code, HSE06 single point (15 atoms, 16 k-points): 18 s on 16 vCPUs (AMD EPYC).", "Our DFT code, r²SCAN single point with band energies (15 atoms, 4×4×4 k-mesh, bands at 4 k-points): 8 s on 4 vCPUs (AMD EPYC).", "Our DFT code, r²SCAN DFPT Γ-point phonons, permittivity and Born charges with their ground state (15 atoms, 3×3×3 k-mesh, further k-points of its own for the field's response): 25 s on 16 vCPUs (AMD EPYC).", "pydefect, finite-size charge corrections, 13 runs: 2 to 3 s each on 4 vCPUs, summing to 32 s.", "Its runs, timed or not, include those on the perfect crystal, and any on an element, but not those behind its hull of competing phases."]}}